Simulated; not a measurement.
{"material": "amorphous Si₀.₆Ga₀.₄O₁.₈ on Si", "family": "amorphous insulators on silicon, germanium and other cubic channels", "design": {"channel": "Si", "host": "Si", "guest": "Ga", "share": 0.4, "nitrogen": 0}, "what": "one periodic stack of amorphous Si₀.₆Ga₀.₄O₁.₈ and Si(001), with two interfaces", "formula": "Ga18O97Si115", "method": "A stack is periodic, with two abrupt interfaces on Si(001), and has no native oxide, interlayer, hydrogen or fixed charge. The insulator has just enough extra anions to take the electrons of the faces' cut bonds. The insulator was melted and quenched between the faces by the learned potential PET-MAD, with every mass set to 25 u, under restraints that keep the channel whole, its back bonds free of anions, the anions apart and the film unpolarised. Then r²SCAN relaxed it for up to about eight steps at one k-point, with the channel's inner planes held, and lined up the two sides by the potentials at their atoms. The insulator's edges are medians over 6 cells of the glass alone, which PET-MAD quenched and r²SCAN relaxed. They are from PBE0 with 1/ε∞ of exact exchange, in one snapshot of PET-MAD's zero-point and 300 K vibrations. The channel's edges are HSE06's at r²SCAN's lattice, with the valence edge raised as spin–orbit coupling raises r²SCAN's. The code is our DFT code, but for the channel's lattice and spin–orbit shift and the glass's ε∞, which are VASP's.", "check_against_measurements": {"summary": "This method failed its check, against internal photoemission from one group on 12 channels and photoemission from seven groups on silicon. Between channels, a change in the insulator's conduction edge over the channel's valence edge was 0.68 eV off (root mean square), where 0.5 was allowed and predicting no change gives 0.70. A change of insulator was 0.69 eV off for electrons, against 0.64, and 0.87 for holes, against 0.92. Without silica, both were about twice as far off as predicting no change. Against internal photoemission, the conduction edges of insulators other than silica lay 0.5 eV too low on silicon, on average, and 0.5 eV too high on germanium. Barriers for holes were 0.7 eV too high on average, and Al₂O₃'s and HfO₂'s on silicon 0.9 to 2.3 eV too high. Nine of the alloy channels weren't compared, SiGe among them. The channel's gap, which the barrier for electrons subtracts, is unchecked, as are the density, the permittivity and the bonds.", "properties": {}}, "caveats": ["The potential feels no long-range field, and it sets where the ions near the interface end up, and so the interface's dipole. Melting eight pairs again in r²SCAN moved their mean barriers by up to 0.7 eV, and the standard errors leave that out.", "A stack has a gap if r²SCAN gives it over 0.3 eV at its one k-point. The others are averaged in, and the mean is unsound if they are the majority.", "By our own rule, a cell is partly crystallised if its cations' strongest Bragg peak is over half a perfect crystal's. Glassy ones have 0.15 to 0.4 of it, and some lie between.", "The hybrid's gaps of these glasses can miss those of real films by about 2 eV either way. Silica's is 9.9 eV against a measured 8.9 (Afanas'ev and Stesmans, 2000)."], "against_photoemission": "This very pair wasn't compared. In the check's Si₀.₆Hf₀.₄O₂ on Si, the insulator's conduction edge over the channel's valence edge is 0.28 eV above one group's measured value, and the barrier for holes is 1.22 eV above one group's measured value. In the check's SiO₂ on Si, the insulator's conduction edge over the channel's valence edge is 0.11 eV below the median of 3 series of measurements (whose values span 0.2 eV), and the barrier for holes is 1.13 eV above the median of 5 series of measurements (whose values span 0.5 eV). This design may miss by another amount.", "this_stack": {"electron_barrier_ev": 1.723, "hole_barrier_ev": 4.476, "r2scan_gap_at_one_k_point_ev": 0.706}, "mean_of_all_stacks": {"electron_barrier_ev": 1.903, "hole_barrier_ev": 4.294, "percent_with_a_gap": 50.0}, "partly_crystallised": false, "strongest_bragg_peak_of_the_cations": 0.188, "mean_atom_of_the_channel_faces": {"bonds_to_insulator_anions": 1.938, "bonds_to_insulator_cations": 0.0, "bonds_along_the_face": 0.0, "share_with_under_four_bonds": 0.062}, "largest_force_left_ev_angstrom": 0.1, "quench_ps": 13.8, "structure_from_learned_potential": {"lattice_angstrom": [[10.88, 0.0, 0.0], [0.0, 10.88, 0.0], [0.0, 0.0, 32.96]], "sites_fractional": [["Si", 0.996, 0.9937, 0.3969], ["Si", 0.2407, 0.2404, 0.4165], ["Si", 0.991, 0.4924, 0.4138], ["Si", 0.2868, 0.7671, 0.4161], ["Si", 0.492, 0.9755, 0.4072], ["Si", 0.7779, 0.2876, 0.4207], ["Si", 0.5199, 0.5056, 0.4095], ["Si", 0.7148, 0.7237, 0.4054], ["Si", 0.1218, 0.3695, 0.3732], ["Si", 0.3764, 0.1273, 0.3735], ["Si", 0.1437, 0.8679, 0.3705], ["Si", 0.3722, 0.6177, 0.3723], ["Si", 0.6322, 0.3661, 0.3719], ["Si", 0.8706, 0.144, 0.3725], ["Si", 0.6233, 0.871, 0.3648], ["Si", 0.8789, 0.6267, 0.3717], ["Si", 0.0003, 0.254, 0.3294], ["Si", 0.2554, 0.0049, 0.3299], ["Si", 0.0023, 0.7515, 0.3306], ["Si", 0.2461, 0.4954, 0.3313], ["Si", 0.501, 0.2476, 0.3309], ["Si", 0.753, 0.0048, 0.3302], ["Si", 0.4934, 0.7432, 0.3283], ["Si", 0.7527, 0.4993, 0.3304], ["Si", 0.125, 0.125, 0.2888], ["Si", 0.375, 0.375, 0.2888], ["Si", 0.125, 0.625, 0.2888], ["Si", 0.375, 0.875, 0.2888], ["Si", 0.625, 0.125, 0.2888], ["Si", 0.875, 0.375, 0.2888], ["Si", 0.625, 0.625, 0.2888], ["Si", 0.875, 0.875, 0.2888], ["Si", 0.0, 0.0, 0.2476], ["Si", 0.25, 0.25, 0.2476], ["Si", 0.0, 0.5, 0.2476], ["Si", 0.25, 0.75, 0.2476], ["Si", 0.5, 0.0, 0.2476], ["Si", 0.75, 0.25, 0.2476], ["Si", 0.5, 0.5, 0.2476], ["Si", 0.75, 0.75, 0.2476], ["Si", 0.125, 0.375, 0.2063], ["Si", 0.375, 0.125, 0.2063], ["Si", 0.125, 0.875, 0.2063], ["Si", 0.375, 0.625, 0.2063], ["Si", 0.625, 0.375, 0.2063], ["Si", 0.875, 0.125, 0.2063], ["Si", 0.625, 0.875, 0.2063], ["Si", 0.875, 0.625, 0.2063], ["Si", 0.0, 0.25, 0.165], ["Si", 0.25, 0.0, 0.165], ["Si", 0.0, 0.75, 0.165], ["Si", 0.25, 0.5, 0.165], ["Si", 0.5, 0.25, 0.165], ["Si", 0.75, 0.0, 0.165], ["Si", 0.5, 0.75, 0.165], ["Si", 0.75, 0.5, 0.165], ["Si", 0.125, 0.125, 0.1238], ["Si", 0.375, 0.375, 0.1238], ["Si", 0.125, 0.625, 0.1238], ["Si", 0.375, 0.875, 0.1238], ["Si", 0.625, 0.125, 0.1238], ["Si", 0.875, 0.375, 0.1238], ["Si", 0.625, 0.625, 0.1238], ["Si", 0.875, 0.875, 0.1238], ["Si", 0.0003, 0.0036, 0.0802], ["Si", 0.2505, 0.2458, 0.0829], ["Si", 0.9929, 0.5105, 0.083], ["Si", 0.2408, 0.7565, 0.0823], ["Si", 0.503, 0.0038, 0.0803], ["Si", 0.7485, 0.2487, 0.0802], ["Si", 0.5003, 0.4994, 0.0828], ["Si", 0.7468, 0.7554, 0.0799], ["Si", 0.1201, 0.3779, 0.0476], ["Si", 0.3768, 0.1281, 0.0383], ["Si", 0.1206, 0.8793, 0.0364], ["Si", 0.3702, 0.6285, 0.0455], ["Si", 0.6195, 0.3737, 0.039], ["Si", 0.882, 0.1328, 0.0367], ["Si", 0.6287, 0.8857, 0.0353], ["Si", 0.873, 0.634, 0.0372], ["Si", 0.9838, 0.2948, 0.9996], ["Si", 0.2782, 0.9782, 0.998], ["Si", 0.9754, 0.7783, 0.9916], ["Si", 0.2572, 0.4859, 0.0078], ["Si", 0.4663, 0.2837, 0.995], ["Si", 0.7798, 0.9988, 0.9915], ["Si", 0.4746, 0.7628, 0.0032], ["Si", 0.7615, 0.4841, 0.0], ["O", 0.3655, 0.3935, 0.9911], ["O", 0.103, 0.7438, 0.5364], ["O", 0.318, 0.1314, 0.7986], ["O", 0.7979, 0.9832, 0.4899], ["O", 0.6382, 0.6413, 0.6708], ["O", 0.5763, 0.026, 0.4448], ["Ga", 0.2269, 0.9842, 0.6827], ["Ga", 0.1479, 0.6244, 0.5786], ["Si", 0.3162, 0.1879, 0.8445], ["O", 0.4309, 0.8427, 0.7919], ["O", 0.9099, 0.2546, 0.6885], ["O", 0.0195, 0.0624, 0.4946], ["O", 0.2348, 0.0509, 0.5288], ["Si", 0.8235, 0.0811, 0.7745], ["O", 0.1926, 0.9365, 0.8843], ["O", 0.0234, 0.4892, 0.9088], ["O", 0.6211, 0.1401, 0.5199], ["Ga", 0.0584, 0.1796, 0.6905], ["O", 0.7515, 0.069, 0.9476], ["Ga", 0.2408, 0.2687, 0.6388], ["O", 0.7444, 0.9329, 0.8729], ["O", 0.6617, 0.8223, 0.8134], ["Ga", 0.0529, 0.6512, 0.9029], ["O", 0.1758, 0.5284, 0.534], ["O", 0.1413, 0.6966, 0.8615], ["Si", 0.6334, 0.1687, 0.8268], ["O", 0.4647, 0.7108, 0.6205], ["O", 0.6564, 0.1766, 0.8774], ["Si", 0.4104, 0.3508, 0.475], ["O", 0.1079, 0.9662, 0.814], ["O", 0.7777, 0.7168, 0.6133], ["O", 0.4075, 0.2489, 0.6521], ["O", 0.3772, 0.6751, 0.735], ["O", 0.8727, 0.8854, 0.9811], ["O", 0.7263, 0.0632, 0.7385], ["O", 0.9254, 0.1851, 0.7616], ["Ga", 0.21, 0.0347, 0.771], ["O", 0.7525, 0.3593, 0.7435], ["Ga", 0.2324, 0.3675, 0.545], ["O", 0.265, 0.0367, 0.9538], ["O", 0.6186, 0.6152, 0.4137], ["O", 0.8601, 0.9486, 0.7938], ["Si", 0.5939, 0.6026, 0.932], ["O", 0.0451, 0.5521, 0.4541], ["Si", 0.8594, 0.6134, 0.5925], ["O", 0.7363, 0.8764, 0.6693], ["Si", 0.6743, 0.4033, 0.5882], ["O", 0.2734, 0.8837, 0.7389], ["O", 0.2782, 0.4569, 0.736], ["O", 0.2433, 0.3724, 0.912], ["Si", 0.3451, 0.8005, 0.6157], ["O", 0.4205, 0.1062, 0.5793], ["O", 0.3502, 0.8691, 0.571], ["O", 0.2953, 0.3562, 0.4426], ["O", 0.1894, 0.1362, 0.449], ["O", 0.9461, 0.7943, 0.4847], ["Si", 0.8988, 0.0396, 0.522], ["O", 0.5249, 0.4733, 0.7491], ["O", 0.8468, 0.171, 0.5371], ["Ga", 0.5355, 0.1314, 0.9144], ["Ga", 0.5241, 0.1692, 0.6164], ["O", 0.1093, 0.8252, 0.6825], ["Ga", 0.6072, 0.8567, 0.9025], ["O", 0.5574, 0.0443, 0.8161], ["O", 0.136, 0.2688, 0.5144], ["O", 0.4769, 0.8657, 0.8663], ["Ga", 0.3389, 0.9687, 0.908], ["O", 0.0618, 0.2937, 0.9571], ["O", 0.1725, 0.5206, 0.9687], ["Si", 0.455, 0.17, 0.6932], ["Si", 0.5257, 0.5929, 0.6429], ["O", 0.3347, 0.9044, 0.6494], ["Si", 0.1382, 0.4472, 0.7167], ["Ga", 0.816, 0.0708, 0.896], ["Si", 0.1073, 0.034, 0.8607], ["O", 0.2443, 0.7185, 0.4594], ["O", 0.7272, 0.7784, 0.4516], ["O", 0.8748, 0.6761, 0.6837], ["Ga", 0.0649, 0.7827, 0.8223], ["O", 0.9282, 0.9227, 0.5524], ["O", 0.4331, 0.5243, 0.6752], ["Si", 0.1511, 0.1324, 0.4983], ["O", 0.2184, 0.3751, 0.5986], ["Ga", 0.645, 0.9711, 0.7013], ["Si", 0.7278, 0.2423, 0.5171], ["Si", 0.6041, 0.3452, 0.7545], ["Si", 0.5326, 0.8963, 0.8218], ["Si", 0.5263, 0.0898, 0.4866], ["O", 0.4914, 0.2637, 0.945], ["O", 0.6664, 0.7041, 0.9053], ["O", 0.344, 0.094, 0.7107], ["O", 0.0033, 0.6151, 0.611], ["Si", 0.4132, 0.8198, 0.7444], ["O", 0.5022, 0.4525, 0.4554], ["O", 0.8661, 0.3825, 0.9882], ["O", 0.9694, 0.0553, 0.8779], ["O", 0.5169, 0.9724, 0.9327], ["O", 0.7463, 0.2595, 0.4677], ["O", 0.3962, 0.1068, 0.8793], ["Si", 0.3629, 0.0023, 0.5499], ["O", 0.2299, 0.7047, 0.616], ["O", 0.5577, 0.0865, 0.6671], ["Ga", 0.0283, 0.6872, 0.664], ["O", 0.0124, 0.4048, 0.7412], ["O", 0.5904, 0.2866, 0.8001], ["Si", 0.9604, 0.7871, 0.5337], ["O", 0.1535, 0.3338, 0.6839], ["O", 0.0803, 0.7117, 0.774], ["O", 0.3882, 0.3167, 0.8499], ["O", 0.5082, 0.5112, 0.9065], ["O", 0.0225, 0.7346, 0.9484], ["O", 0.3827, 0.3778, 0.521], ["O", 0.3901, 0.8739, 0.4222], ["O", 0.5214, 0.8715, 0.7182], ["O", 0.5705, 0.4983, 0.6061], ["Si", 0.7545, 0.7328, 0.6626], ["O", 0.1142, 0.0556, 0.7245], ["O", 0.4561, 0.2097, 0.4685], ["Ga", 0.1569, 0.7492, 0.73], ["O", 0.5102, 0.6886, 0.9621], ["O", 0.6884, 0.3697, 0.5387], ["Si", 0.8373, 0.8681, 0.4625], ["O", 0.4471, 0.9866, 0.5091], ["O", 0.5339, 0.2539, 0.7233], ["O", 0.172, 0.1689, 0.8575], ["O", 0.7748, 0.1496, 0.8156], ["O", 0.8787, 0.6693, 0.5469], ["O", 0.3658, 0.8573, 0.9898], ["Si", 0.798, 0.8637, 0.8296], ["Ga", 0.401, 0.389, 0.9002], ["O", 0.9037, 0.7702, 0.8417], ["O", 0.8057, 0.4759, 0.5949], ["O", 0.8836, 0.3912, 0.4234], ["Ga", 0.1402, 0.6316, 0.4905], ["O", 0.1561, 0.1193, 0.648], ["O", 0.696, 0.5285, 0.9583], ["Si", 0.1236, 0.4159, 0.9352], ["Si", 0.4065, 0.529, 0.7244], ["Si", 0.893, 0.3087, 0.7343], ["O", 0.8951, 0.9088, 0.4193], ["O", 0.6524, 0.269, 0.6074], ["O", 0.1239, 0.5862, 0.6977]]}, "structure_after_r2scan": {"lattice_angstrom": [[10.88, 0.0, 0.0], [0.0, 10.88, 0.0], [0.0, 0.0, 32.96]], "sites_fractional": [["Si", 0.9925, 0.9874, 0.3942], ["Si", 0.2395, 0.2367, 0.418], ["Si", 0.9881, 0.4872, 0.4151], ["Si", 0.2857, 0.7643, 0.4167], ["Si", 0.4894, 0.9709, 0.4082], ["Si", 0.7781, 0.2831, 0.4203], ["Si", 0.5222, 0.4998, 0.4106], ["Si", 0.7108, 0.7186, 0.4069], ["Si", 0.1209, 0.367, 0.3746], ["Si", 0.3769, 0.1259, 0.3748], ["Si", 0.1454, 0.8656, 0.3705], ["Si", 0.3734, 0.6138, 0.374], ["Si", 0.6338, 0.3646, 0.3719], ["Si", 0.8705, 0.142, 0.3719], ["Si", 0.6216, 0.8671, 0.3658], ["Si", 0.8778, 0.6248, 0.3734], ["Si", 0.0005, 0.2541, 0.3293], ["Si", 0.2557, 0.0049, 0.33], ["Si", 0.0001, 0.7493, 0.3309], ["Si", 0.2457, 0.4943, 0.332], ["Si", 0.5006, 0.2468, 0.3311], ["Si", 0.7506, 0.0016, 0.3302], ["Si", 0.4916, 0.7408, 0.3287], ["Si", 0.7532, 0.4992, 0.3306], ["Si", 0.125, 0.125, 0.2888], ["Si", 0.375, 0.375, 0.2888], ["Si", 0.125, 0.625, 0.2888], ["Si", 0.375, 0.875, 0.2888], ["Si", 0.625, 0.125, 0.2888], ["Si", 0.875, 0.375, 0.2888], ["Si", 0.625, 0.625, 0.2888], ["Si", 0.875, 0.875, 0.2888], ["Si", 0.0, 0.0, 0.2476], ["Si", 0.25, 0.25, 0.2476], ["Si", 0.0, 0.5, 0.2476], ["Si", 0.25, 0.75, 0.2476], ["Si", 0.5, 0.0, 0.2476], ["Si", 0.75, 0.25, 0.2476], ["Si", 0.5, 0.5, 0.2476], ["Si", 0.75, 0.75, 0.2476], ["Si", 0.125, 0.375, 0.2063], ["Si", 0.375, 0.125, 0.2063], ["Si", 0.125, 0.875, 0.2063], ["Si", 0.375, 0.625, 0.2063], ["Si", 0.625, 0.375, 0.2063], ["Si", 0.875, 0.125, 0.2063], ["Si", 0.625, 0.875, 0.2063], ["Si", 0.875, 0.625, 0.2063], ["Si", 0.0, 0.25, 0.165], ["Si", 0.25, 0.0, 0.165], ["Si", 0.0, 0.75, 0.165], ["Si", 0.25, 0.5, 0.165], ["Si", 0.5, 0.25, 0.165], ["Si", 0.75, 0.0, 0.165], ["Si", 0.5, 0.75, 0.165], ["Si", 0.75, 0.5, 0.165], ["Si", 0.125, 0.125, 0.1238], ["Si", 0.375, 0.375, 0.1238], ["Si", 0.125, 0.625, 0.1238], ["Si", 0.375, 0.875, 0.1238], ["Si", 0.625, 0.125, 0.1238], ["Si", 0.875, 0.375, 0.1238], ["Si", 0.625, 0.625, 0.1238], ["Si", 0.875, 0.875, 0.1238], ["Si", 0.9995, 0.0032, 0.0807], ["Si", 0.2509, 0.2452, 0.0841], ["Si", 0.9942, 0.5086, 0.0832], ["Si", 0.2419, 0.7547, 0.083], ["Si", 0.5058, 0.9993, 0.0815], ["Si", 0.7514, 0.247, 0.0813], ["Si", 0.5008, 0.4995, 0.0839], ["Si", 0.7476, 0.7537, 0.08], ["Si", 0.1216, 0.3755, 0.048], ["Si", 0.3794, 0.1252, 0.0422], ["Si", 0.1212, 0.878, 0.0383], ["Si", 0.3694, 0.6249, 0.0463], ["Si", 0.6221, 0.373, 0.0424], ["Si", 0.8812, 0.1309, 0.0364], ["Si", 0.6273, 0.8806, 0.0351], ["Si", 0.8724, 0.6303, 0.0376], ["Si", 0.9846, 0.2937, 0.0006], ["Si", 0.2795, 0.9796, 0.0021], ["Si", 0.9781, 0.775, 0.9952], ["Si", 0.2645, 0.4771, 0.0087], ["Si", 0.4753, 0.2755, 0.0009], ["Si", 0.7789, 0.9917, 0.9928], ["Si", 0.4706, 0.7591, 0.0038], ["Si", 0.7592, 0.4799, 0.0014], ["O", 0.3713, 0.3819, 0.9931], ["O", 0.1002, 0.738, 0.5363], ["O", 0.3237, 0.1153, 0.8004], ["O", 0.7996, 0.9813, 0.4897], ["O", 0.6393, 0.6316, 0.6703], ["O", 0.5733, 0.0181, 0.4467], ["Ga", 0.2323, 0.9745, 0.6847], ["Ga", 0.1461, 0.6227, 0.5775], ["Si", 0.3169, 0.1837, 0.8443], ["O", 0.4367, 0.8347, 0.791], ["O", 0.9171, 0.2435, 0.6901], ["O", 0.0228, 0.0561, 0.4974], ["O", 0.2379, 0.045, 0.5304], ["Si", 0.8324, 0.07, 0.7751], ["O", 0.1973, 0.939, 0.889], ["O", 0.027, 0.4879, 0.9105], ["O", 0.6197, 0.132, 0.5213], ["Ga", 0.0656, 0.1695, 0.6917], ["O", 0.7495, 0.0532, 0.9472], ["Ga", 0.2488, 0.2574, 0.6397], ["O", 0.7503, 0.919, 0.8723], ["O", 0.6718, 0.8132, 0.8104], ["Ga", 0.0575, 0.6498, 0.9067], ["O", 0.183, 0.5246, 0.5348], ["O", 0.149, 0.6955, 0.8659], ["Si", 0.641, 0.156, 0.8275], ["O", 0.4568, 0.6937, 0.6212], ["O", 0.6634, 0.1627, 0.8782], ["Si", 0.4107, 0.3417, 0.4763], ["O", 0.1165, 0.9527, 0.8168], ["O", 0.7791, 0.7075, 0.613], ["O", 0.4147, 0.2376, 0.6541], ["O", 0.3914, 0.6628, 0.7356], ["O", 0.8745, 0.8798, 0.9836], ["O", 0.735, 0.0504, 0.7394], ["O", 0.9331, 0.1761, 0.7633], ["Ga", 0.217, 0.0188, 0.7727], ["O", 0.759, 0.3471, 0.7451], ["Ga", 0.2374, 0.3628, 0.546], ["O", 0.2658, 0.0496, 0.9594], ["O", 0.6181, 0.6099, 0.4191], ["O", 0.8726, 0.9388, 0.7947], ["Si", 0.5876, 0.5968, 0.9337], ["O", 0.0424, 0.5419, 0.4566], ["Si", 0.8594, 0.6043, 0.5912], ["O", 0.7472, 0.8609, 0.672], ["Si", 0.6752, 0.3932, 0.5877], ["O", 0.2762, 0.8693, 0.7395], ["O", 0.2836, 0.4487, 0.7376], ["O", 0.246, 0.3666, 0.9114], ["Si", 0.3409, 0.7883, 0.6176], ["O", 0.4189, 0.0934, 0.5832], ["O", 0.3439, 0.8607, 0.574], ["O", 0.2921, 0.3509, 0.4456], ["O", 0.1888, 0.1323, 0.4507], ["O", 0.9444, 0.7907, 0.484], ["Si", 0.8988, 0.034, 0.5225], ["O", 0.5302, 0.4592, 0.7505], ["O", 0.845, 0.1647, 0.5379], ["Ga", 0.5467, 0.1281, 0.918], ["Ga", 0.5298, 0.1588, 0.6171], ["O", 0.1028, 0.8173, 0.6846], ["Ga", 0.6061, 0.8509, 0.9019], ["O", 0.5639, 0.034, 0.816], ["O", 0.138, 0.262, 0.5175], ["O", 0.4876, 0.8518, 0.8638], ["Ga", 0.3363, 0.9861, 0.9137], ["O", 0.0645, 0.2917, 0.9583], ["O", 0.1822, 0.5135, 0.969], ["Si", 0.4631, 0.1569, 0.6944], ["Si", 0.5264, 0.5796, 0.643], ["O", 0.3373, 0.8854, 0.6535], ["Si", 0.1448, 0.438, 0.7175], ["Ga", 0.8171, 0.059, 0.8955], ["Si", 0.111, 0.0276, 0.8624], ["O", 0.2421, 0.7166, 0.4603], ["O", 0.7241, 0.779, 0.4523], ["O", 0.8807, 0.6567, 0.682], ["Ga", 0.073, 0.7719, 0.8247], ["O", 0.9233, 0.9145, 0.5527], ["O", 0.4388, 0.5084, 0.6762], ["Si", 0.1536, 0.1271, 0.4998], ["O", 0.2265, 0.364, 0.6], ["Ga", 0.6534, 0.9595, 0.7016], ["Si", 0.7266, 0.2333, 0.5163], ["Si", 0.6104, 0.3322, 0.756], ["Si", 0.5418, 0.8851, 0.8202], ["Si", 0.5238, 0.0791, 0.4885], ["O", 0.5252, 0.2417, 0.9559], ["O", 0.6657, 0.7005, 0.9099], ["O", 0.3526, 0.0806, 0.7122], ["O", 0.003, 0.6044, 0.6097], ["Si", 0.4186, 0.8084, 0.7438], ["O", 0.5062, 0.4365, 0.4554], ["O", 0.8667, 0.3812, 0.9892], ["O", 0.973, 0.0471, 0.8794], ["O", 0.5115, 0.9661, 0.9315], ["O", 0.7424, 0.2482, 0.4671], ["O", 0.3996, 0.1198, 0.8823], ["Si", 0.3625, 0.9927, 0.552], ["O", 0.2191, 0.6991, 0.6184], ["O", 0.5673, 0.076, 0.668], ["Ga", 0.0354, 0.6759, 0.6624], ["O", 0.0187, 0.3956, 0.7422], ["O", 0.5981, 0.2768, 0.8022], ["Si", 0.9574, 0.781, 0.5326], ["O", 0.1618, 0.3229, 0.6855], ["O", 0.0989, 0.695, 0.7778], ["O", 0.3739, 0.3217, 0.843], ["O", 0.5049, 0.5086, 0.9047], ["O", 0.0317, 0.7321, 0.9524], ["O", 0.3876, 0.3739, 0.5225], ["O", 0.3872, 0.872, 0.4248], ["O", 0.5263, 0.865, 0.7185], ["O", 0.5712, 0.4868, 0.6063], ["Si", 0.7598, 0.7181, 0.6624], ["O", 0.1215, 0.0466, 0.7265], ["O", 0.4463, 0.1968, 0.4725], ["Ga", 0.1525, 0.7395, 0.7308], ["O", 0.498, 0.6769, 0.9634], ["O", 0.6868, 0.3602, 0.5386], ["Si", 0.8364, 0.8664, 0.4618], ["O", 0.4515, 0.9737, 0.5129], ["O", 0.5406, 0.2382, 0.7257], ["O", 0.173, 0.1633, 0.8572], ["O", 0.782, 0.1362, 0.8164], ["O", 0.877, 0.6618, 0.546], ["O", 0.3644, 0.858, 0.991], ["Si", 0.8055, 0.852, 0.829], ["Ga", 0.3838, 0.4133, 0.8883], ["O", 0.9096, 0.7571, 0.8417], ["O", 0.8057, 0.4671, 0.5945], ["O", 0.8811, 0.3879, 0.4272], ["Ga", 0.1423, 0.6232, 0.4901], ["O", 0.1644, 0.1082, 0.65], ["O", 0.685, 0.5175, 0.9602], ["Si", 0.1272, 0.4117, 0.9359], ["Si", 0.4136, 0.5171, 0.7253], ["Si", 0.9001, 0.2985, 0.7356], ["O", 0.8947, 0.9074, 0.4192], ["O", 0.6562, 0.2606, 0.6086], ["O", 0.1283, 0.5772, 0.6986]]}, "definitions": "The barrier for holes is the channel's valence edge less the insulator's, and that for electrons is the insulator's conduction edge less the channel's. By our own rule, the glass's valence edge passes over one filled level for every 20 anions, which in oxides usually puts it 0.2 to 0.7 eV under the highest, and with nitrogen can put it further. Its conduction edge passes over up to as many empty levels that are spread over fewer than ten atoms.", "run_times": ["r²SCAN and HSE06 on the channel's crystal in our DFT code (8 atoms): 26 s on 16 vCPUs (Intel Xeon).", "melt, quench and vibrations of the glass with PET-MAD, 6 runs (112 atoms): 2,393 to 4,398 s each on 4 vCPUs (AMD EPYC).", "r²SCAN relaxation of the glass in our DFT code, 6 runs (112 atoms): 117 to 2,294 s each on 16 vCPUs (AMD EPYC, Intel Xeon).", "levels of the glass in our DFT code, once with HSE06 and twice with dielectric-dependent PBE0, 6 runs (112 atoms): 257 to 358 s each on 16 vCPUs (AMD EPYC).", "melt and quench of the insulator on the channel with PET-MAD, 10 runs (230 atoms): 650 to 1,259 s each on 16 vCPUs (AMD EPYC, Intel Xeon).", "r²SCAN relaxation of the stack in our DFT code, 10 runs (230 atoms): 175 to 527 s each on 16 vCPUs (AMD EPYC, Intel Xeon)."]}